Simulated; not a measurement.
{"formula": "Ag2BeGeS4", "space_group": "I-4", "property": "Bader charges", "method": {"name": "r²SCAN, with Bader's analysis of the density", "program": "our DFT code", "known_error": "In our tests on over 100 crystals, our DFT code's and VASP's mean charges of an element differed by 0.01 e in the median, and by about 0.3 e at most, in perchlorates, where our DFT code's match a calculation with all the electrons."}, "notes": ["A Bader charge is not an oxidation state: in a salt it's usually smaller, and in an alloy it also counts how the atoms share the space.", "Our own script averages the atoms' charges, and gives any maximum of the density on a bond between two like atoms of a non-metal or metalloid to those atoms.", "The remaining notes are on the crystal's structure and ground state.", "r²SCAN puts Cu's and Ag's filled d levels too high, so such a compound's gap is typically 0.6 to 1.1 eV too narrow, and can close."], "structure": {"cell": {"a": 5.668, "c": 9.839}, "sites": [["Ag", "2a", 0, 0, 0], ["Ag", "2c", 0, 0.5, 0.25], ["Be", "2b", 0, 0, 0.5], ["Ge", "2d", 0, 0.5, 0.75], ["S", "8g", 0.1941, 0.2425, 0.6193]], "relaxed_in": "r²SCAN", "starting_structure": "a calculated one, made by putting other elements into a structure from the Materials Project or the Crystallography Open Database and relaxing it with the learned potential PET-OMat"}, "values": {"mean_charges_e": {"Ag": 0.45, "Be": 1.68, "Ge": 1.43, "S": -1.0}, "mean_basin_volumes_Å3": {"Ag": 20.9, "Be": 2.0, "Ge": 12.8, "S": 25.3}}, "ground_state": {"method": "r²SCAN", "program": "our DFT code", "energy_above_hull_meV_per_atom": 0, "magnetic_order": "none"}, "run_times": {"this_property": ["Our DFT code, r²SCAN single point with Bader charges (8 atoms, 245 k-points): 17 s on 4 vCPUs (Intel Xeon)."]}}